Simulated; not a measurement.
{"formula": "Ti8AlC4", "space_group": "I4/m", "property": "orbital make-up of the electronic states", "method": {"name": "r²SCAN, with Löwdin's projections of the states", "program": "our DFT code", "known_error": "In our tests on 61 crystals, our DFT code and VASP agreed within 0.05 eV on a centre and 1 point on a share nine times in ten, but another choice of orbitals often changes a share by 10 to 60% of itself, and typically moves a centre by 0.1 eV, or by 0.3 for an early metal's d and 0.7 for a metal's p."}, "notes": ["Our DFT code projects the states on free atoms' orbitals, made orthogonal by Löwdin's method, and our own script averages over energy, so counts and shares are approximate.", "A shell's centre is the mean energy of the middle 80% of its filled states, over all its element's atoms, and its marks are the means around their 10% and 90% points. Its count includes its share of the bonds, so a formally empty shell has one too.", "Energies are from the Fermi level, and states are counted down to −17 eV. A shell may have gaps between its marks, so its centre is a mean and needn't be a level. Weight in a distant band can pull a mark far out, and the centre too.", "Densities of states are of both spins, and are converged to about 5%, except beside narrow peaks and in dips. Those at the Fermi level are averaged over about 0.1 eV, so beside a steep edge they take in its tail.", "The rest of the states lies in shells that aren't named, such as most elements' outer s, or in no orbital, as between the atoms. Most metals' empty p shells aren't projected on, so their neighbours' counts and shares take in part of that weight."], "values": {"filled_shells": {"Ti 3d": {"electrons_per_atom": 2.8, "centre_eV": -2.05, "lower_mark_eV": -6.0, "upper_mark_eV": -0.3}, "Al 3p": {"electrons_per_atom": 2.7, "centre_eV": -2.15, "lower_mark_eV": -5.0, "upper_mark_eV": -1.0}, "C 2p": {"electrons_per_atom": 3.4, "centre_eV": -3.48, "lower_mark_eV": -4.8, "upper_mark_eV": -2.3}}, "states_at_the_fermi_level_per_eV_per_atom": 0.59, "mean_states_per_eV_per_atom_in_ranges_from_the_fermi_level": {"−1.5 to 0 eV": 0.69, "−0.3 to 0 eV": 0.56, "0 to 0.3 eV": 0.5, "0 to 1.5 eV": 0.59}, "shares_at_the_fermi_level_percent": {"Ti 3d": 88, "C 2p": 3, "Al 3p": 2, "the rest": 8}, "states_at_the_fermi_level_per_eV_per_atom_of_its_element": {"Ti 3d": 0.84, "Al 3p": 0.14, "C 2p": 0.05}}, "structure": {"cell": {"a": 10.59, "c": 3.114}, "sites": [["Ti", "8h", 0.0417, 0.3416, 0], ["Ti", "8h", 0.3113, 0.3517, 0], ["Al", "2a", 0, 0, 0], ["C", "8h", 0.1548, 0.6764, 0]], "relaxed_in": "r²SCAN", "starting_structure": "a calculated one from the Alexandria database"}, "ground_state": {"method": "r²SCAN", "program": "our DFT code", "energy_above_hull_meV_per_atom": 34, "magnetic_order": "none"}, "notes_on_the_results": {"notes": ["Within 1.5 eV of the Fermi level the density of states, per eV and atom and averaged over about 0.1 eV, is highest (1.01) at −0.70 eV. It stays above half of that from −1.03 to +0.13 eV. Within 1.5 eV of the Fermi level it is lowest (0.46) at the lower end of that range."]}, "run_times": {"this_property": ["Our DFT code, r²SCAN single point with density of states (13 atoms, 12×12×12 k-mesh, 22×22×22 k-mesh for the density of states): 1.8 min on 16 vCPUs (AMD EPYC)."]}}